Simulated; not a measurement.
{"material": "amorphous Al₁O₀.₃₃N₀.₇₈ on monolayer WSe₂", "family": "amorphous insulators on monolayer channels", "design": {"channel": "WSe2", "host": "Al", "guest": "Al", "share": 0.3, "nitrogen": 0.7}, "what": "one periodic stack of amorphous Al₁O₀.₃₃N₀.₇₈ and monolayer WSe₂, with two interfaces", "formula": "Al78W12H8N62O28Se24", "method": "A stack is periodic, with one perfect trigonal prismatic sheet of 12 formula units between the two faces of a film of the insulator. The film was melted and quenched alone by the learned potential PET-MAD, with every mass set to 25 u, and four hydrogens on each face, which extra anions balance (two H₂O in an oxide). Restraints kept it within 21 Å, the anions apart, and each hydrogen on an anion near its face. That potential, with D3's dispersion, laid the sheet on the film and set the stack's height. Then r²SCAN+rVV10 relaxed its atoms for up to about eight steps at Γ, and r²SCAN at one other k-point lined up the sheet and the film's middle by the potentials at their atoms. The insulator's edges are medians over 6 cells of the glass alone, which PET-MAD quenched and r²SCAN relaxed. They are from PBE0 with 1/ε∞ of exact exchange, in one snapshot of PET-MAD's zero-point and 300 K vibrations. The sheet is cut from the 2H crystal, as r²SCAN+rVV10 relaxes that. Its edges are the free sheet's in HSE06, each moved as spin–orbit coupling moves r²SCAN's. The code is our DFT code, but for the crystal, the spin–orbit shifts and the glass's ε∞, which are VASP's.", "check_against_measurements": {"summary": "This method failed its check, against 20 barriers for holes by photoemission on MoS₂ and WS₂ of one or more layers. A change of insulator was 1.31 eV off (root mean square), where 0.5 was allowed and predicting no change gives 1.28. The values were 1.0 eV off, and the worst, one each of TiO₂ and ZnO, 2.5 eV. Three changes of channel on silica were 0.95 eV off, against 0.57. Six conduction edges by internal photoemission were from 0.4 eV too low to 1.4 eV too high. These figures are from before hydrogen was tethered to the anions in the melt. The channel's gap, which the barrier for electrons subtracts, is unchecked, as are the density, the permittivity and the bonds.", "properties": {}}, "caveats": ["The barriers rest on the dipoles of the film's faces, which the potential and the assumed amount of hydrogen set, and the standard errors leave that out. The potential feels no long-range field, and nothing keeps a film unpolarised. So a stack's barriers are for the film's middle, between faces whose own can differ by 2 eV. An insulator that is grown on a sheet may meet it quite differently, and its screening of the sheet's gap isn't included.", "A stack has a gap if r²SCAN gives it over 0.3 eV at its one k-point. The others are averaged in, and the mean is unsound if they are the majority.", "By our own rule, a cell is partly crystallised if its cations' strongest Bragg peak is over half a perfect crystal's. Glassy ones have 0.15 to 0.4 of it, and some lie between.", "The hybrid's gaps of these glasses can miss those of real films by about 2 eV either way. Silica's is 9.9 eV against a measured 8.9 (Afanas'ev and Stesmans, 2000).", "The quick quench leaves defects in some films, such as molecules of water, or silicon with under four anions."], "this_stack": {"electron_barrier_ev": 0.98, "hole_barrier_ev": 1.62, "r2scan_gap_at_one_k_point_ev": 1.512}, "mean_of_all_stacks": {"electron_barrier_ev": 0.983, "hole_barrier_ev": 1.617, "percent_with_a_gap": 100.0}, "partly_crystallised": false, "strongest_bragg_peak_of_the_cations": 0.3, "closest_pair_across_without_hydrogen": {"atoms": "Se–Al", "angstrom": 2.81}, "hydrogens_on_no_anion": 0, "oxygens_with_two_or_more_hydrogens": 0, "quench_ps": 13.8, "structure_from_learned_potential": {"lattice_angstrom": [[11.424, 0.0, 0.0], [-5.712, 9.894, 0.0], [0.0, 0.0, 25.778]], "sites_fractional": [["W", 0.1383, 0.6488, 0.0631], ["Se", 0.8064, 0.3151, 0.9979], ["Se", 0.8047, 0.3168, 0.1269], ["W", 0.3055, 0.9838, 0.0626], ["Se", 0.9727, 0.6493, 0.9976], ["Se", 0.9693, 0.6473, 0.1258], ["W", 0.1376, 0.1494, 0.0624], ["Se", 0.8053, 0.8163, 0.9997], ["Se", 0.8045, 0.8155, 0.1273], ["W", 0.3043, 0.4826, 0.0629], ["Se", 0.9712, 0.1492, 0.9978], ["Se", 0.9722, 0.1491, 0.1278], ["W", 0.474, 0.8166, 0.0626], ["Se", 0.1382, 0.4826, 0.9983], ["Se", 0.138, 0.4829, 0.1279], ["W", 0.4693, 0.3143, 0.0617], ["Se", 0.1386, 0.9826, 0.9979], ["Se", 0.1374, 0.9823, 0.1265], ["W", 0.6366, 0.6496, 0.0631], ["Se", 0.3037, 0.316, 0.9975], ["Se", 0.3043, 0.3152, 0.1269], ["W", 0.8053, 0.9838, 0.0631], ["Se", 0.4711, 0.6491, 0.998], ["Se", 0.4711, 0.6492, 0.1278], ["W", 0.6385, 0.1494, 0.0624], ["Se", 0.3057, 0.8161, 0.9983], ["Se", 0.3082, 0.8182, 0.1264], ["W", 0.8043, 0.4816, 0.0615], ["Se", 0.4712, 0.1483, 0.9977], ["Se", 0.4718, 0.1503, 0.1269], ["W", 0.9718, 0.8155, 0.0627], ["Se", 0.6371, 0.4845, 0.9984], ["Se", 0.6358, 0.4798, 0.1253], ["W", 0.9723, 0.3158, 0.063], ["Se", 0.6391, 0.983, 0.9979], ["Se", 0.6389, 0.9835, 0.1275], ["Al", 0.813, 0.8476, 0.7143], ["O", 0.6879, 0.8461, 0.2864], ["O", 0.2249, 0.8934, 0.7896], ["Al", 0.7924, 0.7653, 0.2636], ["O", 0.4863, 0.3864, 0.7349], ["Al", 0.1291, 0.0563, 0.4816], ["Al", 0.3489, 0.3594, 0.6938], ["Al", 0.0825, 0.8319, 0.7442], ["N", 0.9178, 0.1383, 0.2777], ["N", 0.1265, 0.7626, 0.6862], ["Al", 0.5115, 0.1893, 0.8518], ["O", 0.1413, 0.0118, 0.737], ["N", 0.3955, 0.8006, 0.6925], ["Al", 0.7662, 0.5334, 0.356], ["N", 0.2265, 0.0009, 0.4363], ["Al", 0.8983, 0.5454, 0.5492], ["O", 0.4831, 0.9332, 0.7941], ["N", 0.2369, 0.4756, 0.2802], ["Al", 0.8185, 0.3593, 0.7533], ["Al", 0.1074, 0.811, 0.4712], ["O", 0.6112, 0.4898, 0.6131], ["N", 0.4511, 0.9387, 0.4001], ["N", 0.3099, 0.4288, 0.5615], ["N", 0.2782, 0.6364, 0.4787], ["Al", 0.3068, 0.6475, 0.3174], ["O", 0.3466, 0.7158, 0.5866], ["O", 0.4084, 0.0216, 0.8724], ["Al", 0.5949, 0.6945, 0.3277], ["Al", 0.1758, 0.8996, 0.639], ["Al", 0.8615, 0.3021, 0.498], ["N", 0.8994, 0.5244, 0.7997], ["O", 0.7181, 0.1569, 0.4455], ["Al", 0.0063, 0.3447, 0.6098], ["Al", 0.4129, 0.0603, 0.4401], ["N", 0.0362, 0.1371, 0.8164], ["O", 0.7575, 0.99, 0.3782], ["N", 0.1158, 0.7252, 0.2231], ["O", 0.4073, 0.3812, 0.3586], ["Al", 0.4292, 0.154, 0.6464], ["N", 0.7596, 0.8134, 0.8766], ["N", 0.6536, 0.1153, 0.325], ["Al", 0.4841, 0.9716, 0.7277], ["Al", 0.6172, 0.7716, 0.4723], ["Al", 0.5853, 0.268, 0.5449], ["Al", 0.8932, 0.9942, 0.415], ["O", 0.664, 0.0249, 0.7252], ["Al", 0.305, 0.0734, 0.7676], ["N", 0.9972, 0.1114, 0.4696], ["N", 0.8997, 0.4741, 0.3497], ["Al", 0.3507, 0.7306, 0.4119], ["N", 0.5179, 0.5912, 0.4729], ["N", 0.9214, 0.0312, 0.6934], ["Al", 0.228, 0.274, 0.8111], ["Al", 0.4779, 0.4224, 0.8028], ["Al", 0.6703, 0.8487, 0.6035], ["O", 0.7815, 0.824, 0.446], ["Al", 0.3521, 0.394, 0.2907], ["N", 0.8936, 0.7371, 0.7259], ["O", 0.4367, 0.3176, 0.2499], ["Al", 0.0917, 0.2876, 0.4349], ["Al", 0.97, 0.0197, 0.6257], ["Al", 0.6288, 0.3759, 0.4586], ["Al", 0.2989, 0.5372, 0.6154], ["Al", 0.1874, 0.9952, 0.366], ["O", 0.657, 0.5637, 0.8021], ["N", 0.0643, 0.3072, 0.3665], ["O", 0.7476, 0.3705, 0.5056], ["N", 0.0111, 0.9969, 0.3645], ["Al", 0.7145, 0.4272, 0.6406], ["Al", 0.906, 0.8162, 0.5569], ["Al", 0.9265, 0.2239, 0.8159], ["O", 0.7746, 0.0663, 0.8333], ["N", 0.3609, 0.098, 0.3301], ["N", 0.4431, 0.6566, 0.3703], ["N", 0.1943, 0.2916, 0.7362], ["N", 0.5469, 0.869, 0.4973], ["Al", 0.6442, 0.0498, 0.3936], ["Al", 0.0916, 0.2948, 0.3001], ["N", 0.345, 0.4513, 0.8283], ["Al", 0.3413, 0.524, 0.4994], ["N", 0.1804, 0.5561, 0.7613], ["Al", 0.1136, 0.3961, 0.7229], ["N", 0.1902, 0.2052, 0.2831], ["Al", 0.8337, 0.1315, 0.7025], ["N", 0.244, 0.6823, 0.851], ["Al", 0.0938, 0.5307, 0.4979], ["O", 0.2665, 0.8635, 0.512], ["O", 0.709, 0.5215, 0.4217], ["Al", 0.7856, 0.3802, 0.8486], ["O", 0.5809, 0.6813, 0.5761], ["N", 0.0437, 0.1918, 0.5932], ["N", 0.2544, 0.145, 0.5342], ["Al", 0.4929, 0.7092, 0.7101], ["N", 0.0113, 0.8724, 0.6203], ["Al", 0.2266, 0.2454, 0.59], ["Al", 0.7031, 0.1442, 0.6037], ["N", 0.0985, 0.8294, 0.3267], ["Al", 0.0203, 0.0497, 0.2929], ["O", 0.0296, 0.8892, 0.5071], ["Al", 0.3375, 0.8768, 0.8349], ["N", 0.9264, 0.2798, 0.7467], ["N", 0.9817, 0.4249, 0.5524], ["Al", 0.0328, 0.4428, 0.3833], ["N", 0.5309, 0.3775, 0.5146], ["N", 0.9726, 0.7291, 0.4151], ["N", 0.6615, 0.7714, 0.6717], ["N", 0.3849, 0.8264, 0.288], ["Al", 0.7488, 0.3075, 0.3251], ["Al", 0.566, 0.2829, 0.7429], ["Al", 0.4774, 0.2722, 0.3541], ["Al", 0.9152, 0.0982, 0.538], ["O", 0.5198, 0.2391, 0.417], ["Al", 0.0631, 0.1134, 0.7401], ["N", 0.7393, 0.6049, 0.2292], ["N", 0.1868, 0.6302, 0.3724], ["Al", 0.8195, 0.6826, 0.455], ["N", 0.797, 0.6467, 0.5258], ["N", 0.4088, 0.5423, 0.6716], ["Al", 0.6571, 0.7177, 0.8121], ["Al", 0.6017, 0.4643, 0.2624], ["N", 0.3748, 0.2206, 0.8135], ["O", 0.0343, 0.647, 0.5039], ["N", 0.138, 0.4783, 0.6559], ["Al", 0.4161, 0.8651, 0.6259], ["Al", 0.3323, 0.5992, 0.8081], ["N", 0.7797, 0.1457, 0.5402], ["Al", 0.068, 0.5445, 0.8173], ["Al", 0.2044, 0.6547, 0.6983], ["N", 0.3435, 0.9811, 0.6117], ["N", 0.7759, 0.8747, 0.7797], ["Al", 0.8717, 0.9787, 0.834], ["N", 0.8773, 0.5577, 0.6182], ["N", 0.9605, 0.9018, 0.2518], ["Al", 0.0823, 0.8469, 0.2556], ["Al", 0.6102, 0.5556, 0.5402], ["Al", 0.4158, 0.4965, 0.4089], ["Al", 0.7925, 0.5715, 0.7596], ["Al", 0.292, 0.8406, 0.2347], ["Al", 0.9473, 0.7004, 0.6593], ["N", 0.5095, 0.7192, 0.7835], ["Al", 0.3101, 0.1442, 0.2661], ["Al", 0.4431, 0.9832, 0.3281], ["Al", 0.0569, 0.6751, 0.3625], ["Al", 0.5714, 0.6036, 0.639], ["N", 0.6612, 0.2612, 0.7974], ["N", 0.7278, 0.4199, 0.7118], ["N", 0.4955, 0.104, 0.5092], ["Al", 0.3678, 0.7825, 0.5202], ["Al", 0.6266, 0.0513, 0.5], ["O", 0.5155, 0.5535, 0.2835], ["N", 0.6392, 0.3811, 0.3189], ["Al", 0.6437, 0.9367, 0.7878], ["N", 0.277, 0.3715, 0.4538], ["O", 0.2608, 0.9842, 0.2352], ["N", 0.6101, 0.2417, 0.6134], ["N", 0.4424, 0.1081, 0.7169], ["N", 0.7649, 0.6922, 0.3355], ["N", 0.3234, 0.2325, 0.6441], ["Al", 0.751, 0.0204, 0.3084], ["O", 0.8436, 0.2224, 0.6454], ["N", 0.8365, 0.9308, 0.5727], ["Al", 0.94, 0.8142, 0.3565], ["N", 0.643, 0.3291, 0.8913], ["Al", 0.3532, 0.3176, 0.5064], ["Al", 0.3293, 0.0265, 0.5423], ["O", 0.5966, 0.9598, 0.6126], ["N", 0.0055, 0.3906, 0.4523], ["O", 0.9535, 0.3702, 0.8516], ["H", 0.9091, 0.1265, 0.2382], ["H", 0.2433, 0.4933, 0.241], ["H", 0.8093, 0.6025, 0.2059], ["H", 0.0652, 0.624, 0.2271], ["H", 0.8049, 0.7643, 0.8923], ["H", 0.2486, 0.6721, 0.8903], ["H", 0.7126, 0.8272, 0.9077], ["H", 0.6363, 0.3525, 0.9284]]}, "structure_after_r2scan": {"lattice_angstrom": [[11.424, 0.0, 0.0], [-5.712, 9.894, 0.0], [0.0, 0.0, 25.778]], "sites_fractional": [["W", 0.1292, 0.6508, 0.0626], ["Se", 0.7976, 0.3171, 0.9973], ["Se", 0.7954, 0.3179, 0.1267], ["W", 0.2968, 0.9862, 0.0621], ["Se", 0.9634, 0.6514, 0.9971], ["Se", 0.9609, 0.6484, 0.1264], ["W", 0.1288, 0.1506, 0.0619], ["Se", 0.797, 0.8181, 1.0], ["Se", 0.796, 0.8176, 0.1279], ["W", 0.2964, 0.4851, 0.0621], ["Se", 0.9624, 0.1512, 0.9974], ["Se", 0.9642, 0.1521, 0.1275], ["W", 0.4658, 0.8187, 0.0623], ["Se", 0.1299, 0.4852, 0.9974], ["Se", 0.1302, 0.4849, 0.1275], ["W", 0.4611, 0.3161, 0.0609], ["Se", 0.1289, 0.9837, 0.9972], ["Se", 0.1296, 0.985, 0.1271], ["W", 0.6281, 0.6509, 0.0632], ["Se", 0.2944, 0.3175, 0.9967], ["Se", 0.296, 0.3173, 0.1266], ["W", 0.7968, 0.986, 0.063], ["Se", 0.4636, 0.6516, 0.9974], ["Se", 0.4624, 0.6509, 0.128], ["W", 0.6291, 0.1506, 0.0616], ["Se", 0.297, 0.8181, 0.998], ["Se", 0.2999, 0.8203, 0.1264], ["W", 0.7948, 0.4838, 0.0612], ["Se", 0.4622, 0.1498, 0.9965], ["Se", 0.4636, 0.1525, 0.1267], ["W", 0.9637, 0.8172, 0.063], ["Se", 0.6283, 0.4873, 0.9976], ["Se", 0.626, 0.4806, 0.1258], ["W", 0.9639, 0.3183, 0.0625], ["Se", 0.6309, 0.9844, 0.997], ["Se", 0.6303, 0.986, 0.1276], ["Al", 0.8145, 0.8475, 0.7143], ["O", 0.6882, 0.8436, 0.2861], ["O", 0.2253, 0.8935, 0.7906], ["Al", 0.7932, 0.7635, 0.263], ["O", 0.4877, 0.3844, 0.7356], ["Al", 0.131, 0.0559, 0.4815], ["Al", 0.3505, 0.3588, 0.6944], ["Al", 0.0844, 0.8325, 0.7446], ["N", 0.9187, 0.1374, 0.2776], ["N", 0.1304, 0.7651, 0.6867], ["Al", 0.513, 0.1904, 0.8525], ["O", 0.1439, 0.0124, 0.7369], ["N", 0.3975, 0.8001, 0.6928], ["Al", 0.7681, 0.5322, 0.3556], ["N", 0.2289, 0.0011, 0.4363], ["Al", 0.9013, 0.5461, 0.5491], ["O", 0.4836, 0.9327, 0.7943], ["N", 0.2383, 0.4741, 0.2801], ["Al", 0.8207, 0.3598, 0.7541], ["Al", 0.1105, 0.811, 0.4712], ["O", 0.613, 0.4888, 0.6132], ["N", 0.4526, 0.9378, 0.4001], ["N", 0.3114, 0.4282, 0.5616], ["N", 0.2805, 0.6355, 0.4788], ["Al", 0.3084, 0.6461, 0.3172], ["O", 0.3494, 0.7158, 0.5868], ["O", 0.4111, 0.0222, 0.8732], ["Al", 0.5961, 0.6926, 0.3275], ["Al", 0.1803, 0.9063, 0.6409], ["Al", 0.8632, 0.3021, 0.4976], ["N", 0.9009, 0.5247, 0.7998], ["O", 0.7195, 0.1557, 0.4452], ["Al", 0.0083, 0.345, 0.6096], ["Al", 0.4154, 0.0596, 0.4401], ["N", 0.0363, 0.1361, 0.816], ["O", 0.7595, 0.9892, 0.3778], ["N", 0.1153, 0.7218, 0.2229], ["O", 0.4084, 0.379, 0.3587], ["Al", 0.4324, 0.1554, 0.6463], ["N", 0.76, 0.8134, 0.877], ["N", 0.6539, 0.1133, 0.3247], ["Al", 0.4854, 0.9708, 0.728], ["Al", 0.6203, 0.7709, 0.4725], ["Al", 0.5882, 0.2682, 0.5445], ["Al", 0.8956, 0.9946, 0.4145], ["O", 0.6653, 0.0238, 0.7257], ["Al", 0.307, 0.0735, 0.7683], ["N", 0.9994, 0.1111, 0.4695], ["N", 0.9015, 0.4732, 0.3495], ["Al", 0.3527, 0.73, 0.4118], ["N", 0.5208, 0.5903, 0.4729], ["N", 0.9233, 0.0317, 0.6936], ["Al", 0.2287, 0.2738, 0.8118], ["Al", 0.4792, 0.4202, 0.8036], ["Al", 0.6725, 0.8485, 0.6031], ["O", 0.7844, 0.8239, 0.4459], ["Al", 0.3529, 0.3918, 0.2905], ["N", 0.8965, 0.7381, 0.7258], ["O", 0.438, 0.3152, 0.2496], ["Al", 0.0939, 0.2875, 0.4349], ["Al", 0.9721, 0.0203, 0.6258], ["Al", 0.6305, 0.3752, 0.4581], ["Al", 0.301, 0.5367, 0.6156], ["Al", 0.1891, 0.9947, 0.3658], ["O", 0.6583, 0.563, 0.8021], ["N", 0.0671, 0.3074, 0.3662], ["O", 0.7488, 0.3696, 0.5049], ["N", 0.0137, 0.9963, 0.3643], ["Al", 0.7182, 0.4287, 0.6406], ["Al", 0.9094, 0.8164, 0.5571], ["Al", 0.9261, 0.2223, 0.8166], ["O", 0.7753, 0.0642, 0.8335], ["N", 0.3617, 0.0963, 0.3296], ["N", 0.445, 0.6552, 0.3704], ["N", 0.1962, 0.2921, 0.7369], ["N", 0.5501, 0.8685, 0.4975], ["Al", 0.6459, 0.0485, 0.3934], ["Al", 0.093, 0.2936, 0.2997], ["N", 0.3469, 0.4514, 0.8282], ["Al", 0.3441, 0.5238, 0.4994], ["N", 0.1817, 0.5561, 0.7615], ["Al", 0.1145, 0.3955, 0.7233], ["N", 0.1911, 0.2036, 0.2823], ["Al", 0.8346, 0.1313, 0.7028], ["N", 0.2445, 0.682, 0.8515], ["Al", 0.0958, 0.5302, 0.4982], ["O", 0.2702, 0.8637, 0.5116], ["O", 0.7119, 0.5212, 0.4214], ["Al", 0.7869, 0.3814, 0.8488], ["O", 0.5843, 0.6808, 0.5761], ["N", 0.0452, 0.1927, 0.5934], ["N", 0.256, 0.1447, 0.5345], ["Al", 0.4962, 0.7099, 0.7101], ["N", 0.015, 0.8745, 0.6206], ["Al", 0.228, 0.2452, 0.5902], ["Al", 0.7055, 0.1442, 0.6037], ["N", 0.0999, 0.8283, 0.3264], ["Al", 0.0212, 0.0482, 0.2926], ["O", 0.0328, 0.8894, 0.5073], ["Al", 0.3388, 0.8769, 0.8357], ["N", 0.9278, 0.2793, 0.7473], ["N", 0.982, 0.4249, 0.5524], ["Al", 0.0353, 0.4427, 0.3831], ["N", 0.5324, 0.3765, 0.5142], ["N", 0.9758, 0.7293, 0.4151], ["N", 0.6634, 0.7711, 0.6714], ["N", 0.3849, 0.8246, 0.2879], ["Al", 0.7514, 0.3058, 0.3254], ["Al", 0.5694, 0.2829, 0.7429], ["Al", 0.4791, 0.2706, 0.3537], ["Al", 0.9176, 0.0987, 0.5379], ["O", 0.5226, 0.2379, 0.4165], ["Al", 0.065, 0.1135, 0.7402], ["N", 0.7387, 0.6029, 0.228], ["N", 0.189, 0.6296, 0.3724], ["Al", 0.8231, 0.6824, 0.4549], ["N", 0.7999, 0.6464, 0.5258], ["N", 0.4109, 0.5417, 0.672], ["Al", 0.6581, 0.7165, 0.8123], ["Al", 0.6024, 0.462, 0.2621], ["N", 0.3749, 0.2198, 0.8144], ["O", 0.0378, 0.6477, 0.504], ["N", 0.1404, 0.4782, 0.6561], ["Al", 0.4183, 0.865, 0.6261], ["Al", 0.3342, 0.5996, 0.8082], ["N", 0.7818, 0.1459, 0.5402], ["Al", 0.0693, 0.5447, 0.8178], ["Al", 0.2072, 0.6553, 0.6985], ["N", 0.3463, 0.9816, 0.612], ["N", 0.777, 0.8736, 0.7798], ["Al", 0.8728, 0.9774, 0.8341], ["N", 0.8815, 0.5596, 0.6184], ["N", 0.9612, 0.9005, 0.2512], ["Al", 0.0824, 0.8448, 0.2554], ["Al", 0.6118, 0.555, 0.5394], ["Al", 0.4179, 0.4953, 0.4089], ["Al", 0.7946, 0.5723, 0.7595], ["Al", 0.2914, 0.8386, 0.235], ["Al", 0.9519, 0.7027, 0.6593], ["N", 0.5118, 0.7207, 0.7836], ["Al", 0.311, 0.1424, 0.2655], ["Al", 0.4444, 0.9818, 0.3279], ["Al", 0.0585, 0.6741, 0.3624], ["Al", 0.5731, 0.6026, 0.6388], ["N", 0.6631, 0.2615, 0.7979], ["N", 0.7308, 0.4201, 0.712], ["N", 0.4976, 0.1034, 0.5094], ["Al", 0.3705, 0.7822, 0.5202], ["Al", 0.6288, 0.051, 0.4998], ["O", 0.5167, 0.5511, 0.2837], ["N", 0.6415, 0.3791, 0.3185], ["Al", 0.6442, 0.935, 0.7881], ["N", 0.2795, 0.3714, 0.4538], ["O", 0.2607, 0.9819, 0.2346], ["N", 0.6129, 0.2425, 0.6134], ["N", 0.4439, 0.1078, 0.7171], ["N", 0.7667, 0.6909, 0.335], ["N", 0.3219, 0.2294, 0.645], ["Al", 0.7511, 0.0179, 0.3078], ["O", 0.8455, 0.2221, 0.6456], ["N", 0.8393, 0.9309, 0.5726], ["Al", 0.9413, 0.8129, 0.3567], ["N", 0.644, 0.3329, 0.8911], ["Al", 0.3545, 0.3162, 0.5065], ["Al", 0.3307, 0.0257, 0.5423], ["O", 0.5987, 0.9599, 0.6128], ["N", 0.0081, 0.3905, 0.4522], ["O", 0.9536, 0.3694, 0.8516], ["H", 0.9105, 0.1251, 0.2382], ["H", 0.2476, 0.4927, 0.2409], ["H", 0.814, 0.5996, 0.2086], ["H", 0.0649, 0.6212, 0.2294], ["H", 0.8021, 0.7638, 0.8949], ["H", 0.2492, 0.6715, 0.8908], ["H", 0.7105, 0.8303, 0.9063], ["H", 0.6364, 0.3635, 0.9268]]}, "definitions": "The barrier for holes is the channel's valence edge less the insulator's, and that for electrons is the insulator's conduction edge less the channel's. By our own rule, the glass's valence edge passes over one filled level for every 20 anions, which in oxides usually puts it 0.2 to 0.7 eV under the highest, and with nitrogen can put it further. Its conduction edge passes over up to as many empty levels that are spread over fewer than ten atoms.", "run_times": ["r²SCAN and HSE06 on the channel in our DFT code, 2 runs (3 to 12 atoms): 24 to 45 s each on 16 vCPUs (AMD EPYC, Intel Xeon).", "melt, quench and vibrations of the glass with PET-MAD, 6 runs (135 atoms): 2,981 to 3,969 s each on 4 vCPUs (AMD EPYC).", "r²SCAN relaxation of the glass in our DFT code, 6 runs (135 atoms): 101 to 313 s each on 16 vCPUs (AMD EPYC, Intel Xeon).", "levels of the glass in our DFT code, once with HSE06 and twice with dielectric-dependent PBE0, 6 runs (135 atoms): 125 to 267 s each on 16 vCPUs (AMD EPYC).", "melt and quench of the film with PET-MAD, 16 runs (176 atoms): 951 to 3,625 s each on 4 vCPUs (AMD EPYC, Intel Xeon).", "relaxation of the sheet on the film with PET-MAD and D3, 16 runs (212 atoms): 195 to 1,194 s each on 4 vCPUs (AMD EPYC, Intel Xeon).", "r²SCAN+rVV10 relaxation of the stack in our DFT code, 16 runs (212 atoms): 58 to 149 s each on 16 vCPUs (AMD EPYC, Intel Xeon)."]}